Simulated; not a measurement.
{"formula": "MnTaVO6", "space_group": "P-31c", "property": "effective masses", "method": {"name": "r²SCAN+U without spin–orbit coupling or phonons, as the bare bands' conductivity masses, averaged over each edge's carriers at 300 K", "program": "The DFT code and BoltzTraP2 26.3.1"}, "notes": ["A carrier's mass is the harmonic mean over directions.", "The distance to the next band is the least at one k-point, among the states within 0.1 eV of the edge.", "The moments are held in their order, which a real crystal may have lost at 300 K. Another order, even of nearly the same energy, can halve or double a heavy mass.", "These masses can depend strongly on the U, and with the same U two codes differed by a quarter in one of our tests. Real carriers in such a crystal may hop as small polarons, which are left out.", "Coordinates of k are in the reciprocal axes of the conventional cell.", "The remaining notes are on the crystal's structure and ground state.", "In our tests on oxides of divalent Mn or Ni, the gap in r²SCAN with a U was mostly too narrow, by up to 1.8 eV.", "r²SCAN+U can choose the wrong magnetic order, or give one to a crystal that really has none."], "caution": "Some of these results are doubtful; see the notes after them.", "structure": {"cell": {"a": 5.039, "c": 9.114}, "sites": [["Mn", "2b", 0, 0, 0], ["Ta", "2c", "1/3", "2/3", 0.25], ["V", "2d", "2/3", "1/3", 0.25], ["O", "12i", 0.0147, 0.3644, 0.6356]], "relaxed_in": "r²SCAN+U (U = 1.7 eV on Mn and 1 eV on V)", "starting_structure": "a calculated one from the Alexandria database"}, "values": {"electron_mass_mₑ": 5.8, "electron_masses_by_direction_mₑ": {"in the ab plane": 4.0, "along c": 44}, "electron_density_of_states_mass_mₑ": 12, "effective_density_of_conduction_states_at_300_K_per_cm3": 9.9e+20, "conduction_bottom_at": "near k = (0.48, 0.05, 0.32)", "distance_to_the_next_conduction_band_of_its_spin_eV": 0.05, "hole_mass_mₑ": 3.2, "hole_masses_by_direction_mₑ": {"in the ab plane": 2.6, "along c": 6.3}, "hole_density_of_states_mass_mₑ": 9.6, "effective_density_of_valence_states_at_300_K_per_cm3": 7.5e+20, "valence_top_at": "M", "distance_to_the_next_valence_band_of_its_spin_eV": 0.04}, "ground_state": {"method": "r²SCAN+U", "program": "dft", "energy_above_hull_meV_per_atom": 89, "magnetic_order": "antiferromagnetic"}, "notes_on_the_results": {"notes": ["The valence band comes within 0.02 eV of its top at a point near k = (0.48, 0.05, 0.32) too.", "The remaining notes are on the crystal's structure and ground state.", "In rougher runs, whose k-points may differ, another magnetic order lies only 1.7 meV per Mn above the one that is given, and has a gap in r²SCAN+U that is about 0.3 eV narrower."], "on_the_method": {"known_error": "We have no test on magnets or on bands as narrow as its electrons' and holes', whose masses depend strongly on the functional and the U, and whose real carriers often hop as small polarons."}}, "run_times": {"this_property": ["r²SCAN+U single point with band energies, 5 runs (18 atoms, 256 k-points, spin-polarised): from 12 s (bands at 1 k-point) to 47 s (bands at 320 k-points) on 16 vCPUs, summing to 2.4 min.", "BoltzTraP2, band interpolation and Boltzmann transport (18 atoms, 16 bands, 317 irreducible k-points): 9 s on 4 vCPUs (AMD EPYC).", "Together these used 39 vCPU-minutes."]}}